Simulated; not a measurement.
{"formula": "La3TaO7", "space_group": "Cmcm", "property": "Bader charges", "method": {"name": "r²SCAN, with Bader's analysis of the density", "program": "our DFT code", "known_error": "In our tests on over 100 crystals, our DFT code's and VASP's mean charges of an element differed by 0.01 e in the median, and by about 0.3 e at most, in perchlorates, where our DFT code's match a calculation with all the electrons."}, "notes": ["A Bader charge is not an oxidation state: in a salt it's usually smaller, and in an alloy it also counts how the atoms share the space.", "Our own script averages the atoms' charges, and gives any maximum of the density on a bond between two like atoms of a non-metal or metalloid to those atoms.", "The values leave out spin–orbit coupling.", "The remaining notes are on the crystal's structure and ground state.", "A crystal with this formula and space group has been made, but this one began from another, predicted structure, and needn't have the same arrangement of atoms.", "In a wide-gap oxide of Ti, V, Nb, Ta, Mo or W, the gap in r²SCAN is typically 0 to 15% below the measured edge of absorption, by our tests."], "caution": "The crystal's structure or ground state is in some doubt; see the notes after the results.", "values": {"mean_charges_e": {"La": 2.16, "Ta": 3.03, "O": -1.36}, "mean_basin_volumes_Å3": {"La": 18.5, "Ta": 9.2, "O": 14.7}}, "structure": {"cell": {"a": 7.731, "b": 11.073, "c": 7.825}, "sites": [["La", "4a", 0, 0, 0], ["La", "8g", 0.2345, 0.2661, 0.25], ["Ta", "4b", 0, 0.5, 0], ["O", "4c", 0, 0.1333, 0.25], ["O", "4c", 0, 0.4513, 0.25], ["O", "4c", 0, 0.8715, 0.25], ["O", "16h", 0.1884, 0.3789, 0.5264]], "relaxed_in": "r²SCAN", "starting_structure": "a guess, made by putting other elements into another crystal's structure, and relaxing or resizing it with learned potentials"}, "ground_state": {"method": "r²SCAN", "program": "our DFT code", "energy_above_hull_meV_per_atom": 6, "magnetic_order": "none"}, "notes_on_the_results": {"notes": ["The remaining notes are on the crystal's structure and ground state.", "The crystal lies 6 meV per atom above another structure of this formula, one from the Materials Project in space group Cmcm too but with its atoms arranged differently."]}, "run_times": {"this_property": ["Our DFT code, r²SCAN single point with Bader charges (22 atoms, 128 k-points): 27 s on 4 vCPUs (AMD EPYC)."]}}